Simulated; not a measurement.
{"formula": "ScCuSi", "space_group": "P-62m", "property": "surface energy and work function", "of": {"face": "(1 0 -1 0)", "terminations": ["Cu, with Si at 0.50 Å beneath it as cut", "ScCuSi, with Cu at 1.34 Å beneath it as cut"]}, "method": {"name": "r²SCAN on a slab", "program": "dft", "known_error": "In our r²SCAN tests, work functions were 0.2 eV too low on average and up to 0.7 (37 faces of 16 crystals), and five elements' mean surface energies within 21% of measurement; compounds' are untested."}, "notes": ["The surface stress is rough: in our test on one face of a metal, it went from 0.8 to 1.9 N/m with the mesh and the thickness.", "The cut breaks 15.9 Sc–Cu (3.09 Å), 11.9 Cu–Si (2.47 to 2.50 Å), 11.9 Sc–Si (2.73 to 2.75 Å), 8.0 Cu–Cu (2.67 Å) and 8.0 Sc–Sc (3.28 Å) bonds per nm², for the two new faces together.", "The slab's two sides differ, so its energy and stress are their means, and any pair of numbers is in the order of the terminations.", "The slab is bare and stoichiometric. A learned potential (PET-OMat) chose its cut and starting positions, from which r²SCAN relaxed it, with its middle held. A reconstruction may have been missed, and no other thickness was tried."], "values": {"mean_surface_energy_J_per_m2": 1.9, "work_function_eV": [4.42, 3.65], "mean_tensile_surface_stress_averaged_over_directions_N_per_m": 0.8, "outer_atoms_move_out_from_slab_middle_A": [{"Cu": -0.24}, {"Sc": -0.01, "Cu": -0.3, "Si": -0.01}]}, "structure": {"cell": {"a": 6.382, "c": 3.935}, "sites": [["Sc", "3f", 0.431, 0, 0], ["Cu", "3g", 0.758, 0, 0.5], ["Si", "1a", 0, 0, 0], ["Si", "2d", "1/3", "2/3", 0.5]], "relaxed_in": "r²SCAN", "starting_structure": "a calculated one from the Materials Project", "slab": {"atoms": 27, "thickness_A": 16.6, "surface_cell": {"a": 3.94, "b": 6.38, "gamma": 90.0}}}, "ground_state": {"method": "r²SCAN", "program": "dft", "energy_above_hull_meV_per_atom": 0, "magnetic_order": "none"}, "notes_on_the_results": {"notes": ["Another cut of this face gives 1.89 J/m², as the mean of its two sides.", "Another cut of this face gives 1.93 J/m²."]}, "run_times": {"this_property": ["The learned potential PET-OMat, first guess at the structure, which DFT may not use (9 atoms): 11 s on 4 vCPUs (AMD EPYC).", "The learned potential PET-OMat, screening and relaxations of candidate slabs, 3 runs (at most 112 atoms): from 29 s (1 face) to 3.5 min (11 faces) on 16 vCPUs (AMD EPYC), summing to 5.3 min.", "r²SCAN relaxation in a fixed cell, 5 runs (cell with vacuum): from 29 s (27 atoms, 36 k-points, 5 steps) to 1.9 min (54 atoms, 30 k-points, 5 steps) on 16 vCPUs (AMD EPYC), summing to 6.0 min.", "r²SCAN single point, 6 runs: from 27 s (27 atoms, 81 k-points, cell with vacuum) to 1.9 min (54 atoms, 63 k-points, cell with vacuum) on 16 vCPUs (AMD EPYC), summing to 7.2 min.", "r²SCAN single point, 3 runs (9 atoms): from 26 s (1,377 k-points) to 2.1 min (1,728 k-points) on 4 vCPUs (AMD EPYC), summing to 4.1 min.", "Together these used 5.2 vCPU-hours.", "These runs were for 5 cuts of its faces together."]}}